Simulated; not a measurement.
{"formula": "Cs2PaI4Cl2", "space_group": "C2/m", "property": "effective masses", "method": {"name": "r²SCAN+rVV10 without spin–orbit coupling or phonons, as the bare bands' conductivity masses, averaged over each edge's carriers at 300 K", "program": "The DFT code and BoltzTraP2 26.3.1"}, "notes": ["A carrier's mass is the harmonic mean over directions.", "The distance to the next band is the least at one k-point, among the states within 0.1 eV of the edge.", "A density-of-states mass is that of one band with both spins which would hold as many carriers.", "The moments are held in their order, which a real crystal may have lost at 300 K. Another order, even of nearly the same energy, can halve or double a heavy mass.", "Values are capped at 50 mₑ. A heavier mass is only rough, and the interpolation's noise can make it far too light.", "In reality an actinide's 5f bands are much changed by spin–orbit coupling and by correlation, which are left out, so the figures for any edge that is made of them are only a rough guide.", "Coordinates of k are in the reciprocal axes of the conventional cell.", "The remaining notes are on the crystal's structure and ground state.", "Few compounds of Pa have been made, so a missing competing phase is likelier than usual.", "A partly filled 5f shell has several states in r²SCAN, and a calculation can end in one that is up to 0.1 eV per atom above the lowest, with another gap and another ranking of the magnetic orders.", "r²SCAN puts the filled 5f levels of protactinium too high and the empty ones too low, so the real gap may be much wider than r²SCAN's, as it was by 1.5 to 2 eV in our tests of three dioxides.", "With spin–orbit coupling a gap in r²SCAN+rVV10 is usually too narrow, so it needn't be nearer the real one than the gap without.", "r²SCAN+rVV10 can choose the wrong magnetic order, or give one to a crystal that really has none."], "caution": "Some of these results are doubtful; see the notes after them.", "values": {"electron_mass_mₑ": 8.6, "electron_masses_by_direction_mₑ": {"along b": 3.1, "at 3° from a": 40, "at 3° from the normal to the ab plane": "over 50"}, "electron_density_of_states_mass_mₑ": 9.5, "effective_density_of_conduction_states_at_300_K_per_cm3": 7.4e+20, "conduction_bottom_at": "zone-boundary point k = (0.5, 0.5, 0)", "distance_to_the_next_conduction_band_of_its_spin_eV": 0.0, "distance_to_the_conduction_bottom_of_the_other_spin_eV": 0.5, "hole_mass_mₑ": "over 50", "hole_masses_by_direction_mₑ": {"along c": "over 50", "along b": "over 50", "normal to the bc plane": "over 50"}, "hole_density_of_states_mass_mₑ": 19, "effective_density_of_valence_states_at_300_K_per_cm3": 2.1e+21, "valence_top_at": "zone-boundary point k = (0.5, 0.5, 0)", "distance_to_the_next_valence_band_of_its_spin_eV": 1.7, "distance_to_the_valence_top_of_the_other_spin_eV": 1.73}, "structure": {"cell": {"a": 13.462, "b": 8.423, "c": 6.688, "beta": 97.75}, "sites": [["Cs", "4i", 0.3418, 0, 0.7069], ["Pa", "2a", 0, 0, 0], ["I", "8j", 0.104, 0.2572, 0.7835], ["Cl", "4i", 0.1503, 0, 0.2887]], "relaxed_in": "r²SCAN+rVV10", "starting_structure": "a calculated one from the Alexandria database"}, "ground_state": {"method": "r²SCAN+rVV10", "program": "dft", "energy_above_hull_meV_per_atom": 11, "magnetic_order": "ferromagnetic", "kind_of_order_is_decided_in_this_method": false}, "notes_on_the_results": {"notes": ["Electrons, whose edge lies at the zone-boundary point k = (0.5, 0.5, 0): 3.13 mₑ along b, 39.6 at 3° from a and 370 at 3° from the normal to the ab plane, with a harmonic mean of 8.64. Their density-of-states mass, that of one band with both spins which would hold as many carriers as all their valleys do, is 9.54 mₑ. At the edge's own wavevector, the next band of its spin lies 0.11 eV higher. Among the states within 0.1 eV of the edge, that vertical distance falls to zero. The other spin's edge lies about 0.50 eV higher.", "Holes, whose edge lies at the zone-boundary point k = (0.5, 0.5, 0): 530 mₑ along c, 3500 along b and 43000 normal to the bc plane, with a harmonic mean of 1400. Their density-of-states mass, that of one band with both spins which would hold as many carriers as all their valleys do, is 19.4 mₑ. At the edge's own wavevector, the next band of its spin lies 2.11 eV lower. Among the states within 0.1 eV of the edge, that vertical distance falls to about 1.70 eV. The other spin's edge lies about 1.73 eV lower.", "The gap of these bands, 1.12 eV, is well under HSE06's, 3.23, so their edges may be other states than the real ones, or have other shapes.", "The remaining notes are on the crystal's structure and ground state.", "The ground state's moments on protactinium are the spins alone, without the orbital moments that spin–orbit coupling brings. The real moments on protactinium, and their order, may be quite different, or they may vanish.", "The magnetic order is undecided, since the lowest states are too close to rank with confidence.", "The gap depends on the order: in r²SCAN+rVV10 and on the same k-points, another state, with opposed spins and no net moment, has a gap that is 0.06 eV wider."], "on_the_method": {"known_error": "We have no test on magnets or on bands as narrow as its electrons' and holes', whose masses depend strongly on the functional, and whose real carriers often hop as small polarons."}}, "run_times": {"this_property": ["r²SCAN+rVV10 single point with band energies, 6 runs (9 atoms, 144 k-points, spin-polarised): from 10 s (bands at 1 k-point) to 79 s (bands at 320 k-points) on 16 vCPUs, summing to 4.5 min.", "BoltzTraP2, band interpolation and Boltzmann transport (9 atoms, 5 bands, 364 irreducible k-points): 5 s on 4 vCPUs (AMD EPYC).", "Together these used 72 vCPU-minutes."]}}